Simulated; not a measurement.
{"formula": "Cr2Co3Ir3", "space_group": "Amm2", "property": "magnetic ground state among collinear orders", "method": {"name": "r²SCAN", "program": "dft", "known_error": "On metals of V to Ni other than oxides and halides in our tests, it told rightly whether a magnet has a net moment or is an antiferromagnet in 82 of 96, made strong magnets' net moments 14% too large on average, and gave moments to 13 of 22 that have no magnetic order. Its competing phases and elements may have used any of our builds. Put on one zero, their energies agreed within 0.13 meV per atom in nine of ten, but about one magnetic run in fifty ended in another state."}, "notes": ["The moments are spins alone, and a site's is that within a sphere whose radius is about 0.4 of its atom's shortest bond.", "A label such as Cr1 counts that element's sites, in the structure's order.", "The values with spin–orbit coupling rest on a further run, with no atom moved and the spins started along c. All the others leave it out.", "Moments that are too large can reverse the polarisation's sign, as they do in iron.", "r²SCAN puts the magnetic metals Cr, Fe and Co too low in energy beside many of their compounds, so one that has been made can seem unstable, most of all where that element is among its competing phases.", "In our tests r²SCAN made most magnetic metals' net moments too large, a few by over half. A weak moment can be several times too large, and even a large one may not be real."], "caution": "Some of these results are doubtful; see the notes after them.", "structure": {"cell": {"a": 4.248, "b": 5.342, "c": 9.008}, "sites": [["Cr", "2a", 0, 0, 0], ["Cr", "2b", 0.5, 0, 0.3262], ["Co", "2a", 0, 0, 0.4981], ["Co", "4e", 0.5, 0.2358, 0.5783], ["Ir", "2b", 0.5, 0, 0.8352], ["Ir", "4d", 0, 0.2502, 0.2439]], "relaxed_in": "r²SCAN", "starting_structure": "a calculated one from the Open Quantum Materials Database"}, "values": {"magnetic_order": "ferrimagnetic", "kind_of_order_is_decided_in_this_method": true, "net_moment_μB_per_formula_unit": 1.36, "magnetisation_T": 0.16, "site_moments_μB": {"Cr1": -2.62, "Cr2": -2.63, "Co1": 1.89, "Co2": 1.92, "Ir1": 0.51, "Ir2": 0.51}, "spin_polarisation_at_fermi_level_percent": -19, "with_spin_orbit": {"sizes_of_spin_moments_μB": {"Cr": 2.59, "Co": 1.9, "Ir": 0.51}, "net_spin_moment_μB_per_formula_unit": 1.42}, "without_it_on_the_same_k_points": {"sizes_of_spin_moments_μB": {"Cr": 2.61, "Co": 1.91, "Ir": 0.52}, "net_spin_moment_μB_per_formula_unit": 1.47}, "list_of_orders": [{"order": "the ground state's order (spins opposed in none of the Co2–Co2 pairs at 2.52 Å, none of the Co1–Co2 pairs at 2.57 Å, all of the Co2–Cr2 pairs at 2.60 Å, all at 2.64 Å and all of the Co2–Cr1 pairs at 2.65 Å)", "energy_meV_per_magnetic_atom": 0}, {"order": "spins opposed in none of the Co2–Co2 pairs at 2.52 Å, none of the Co1–Co2 pairs at 2.57 Å, all of the Co2–Cr2 pairs at 2.60 Å, none at 2.64 Å and all of the Co2–Cr1 pairs at 2.65 Å", "energy_meV_per_magnetic_atom": 101}, {"order": "spins opposed in none of the Co2–Co2 pairs at 2.52 Å, none of the Co1–Co2 pairs at 2.57 Å, none of the Co2–Cr2 pairs at 2.60 Å, all at 2.64 Å and none of the Co2–Cr1 pairs at 2.65 Å", "energy_meV_per_magnetic_atom": 125}, {"order": "spins opposed in all of the Co2–Co2 pairs at 2.52 Å, half of the Co1–Co2 pairs at 2.57 Å, half of the Co2–Cr2 pairs at 2.60 Å, half at 2.64 Å and half of the Co2–Cr1 pairs at 2.65 Å", "energy_meV_per_magnetic_atom": 175}]}, "ground_state": {"method": "r²SCAN", "program": "dft", "energy_above_hull_meV_per_atom": 89}, "notes_on_the_results": {"notes": ["By their coarse meshes of k-points, the list's energies can be several meV off.", "The polarisation is averaged over about 0.1 eV, and is negative since it favours the minority spin.", "Spins are parallel out to 2.57 Å, and opposed in all of the Co2–Cr2 pairs at 2.60 Å and in all of the Co1–Cr2 pairs at 2.63 Å.", "This is the lowest state found from 30 collinear starts. The list's distances and energies, per Cr or Co atom, are from rougher runs with fewer k-points, on the structure relaxed from parallel spins. Some spins of a parallel start turned over by themselves, so there is no relaxed parallel state to compare with. The list leaves out further states, from +127 up."]}}